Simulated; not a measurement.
{"formula": "Pt7SnP2", "space_group": "I4/mmm", "property": "optical response and colour of a metal", "method": {"name": "r²SCAN", "program": "dft", "known_error": "In our tests on 21 metals, its reflectance near 633 nm missed the measured one by 4 percentage points in the median, but by 19 to 28 in copper, TiN and AuAl₂, and in an earlier test by 38 in VN."}, "notes": ["The spectrum is that of independent particles, without local fields or spin–orbit coupling. The free electrons' damping isn't calculated, but taken as 0.1 eV. The transitions between bands are smeared by 0.1 eV, and their lifetimes, which would smooth peaks and dips, are left out.", "A reflectance is a flat surface's at normal incidence, and the colour is that of its mirror reflection in daylight. They and ε are means over polarisations. The film is free-standing and has that mean ε, and the sunlight is AM1.5G. The sphere is far smaller than the wavelength, and a value for a range is a mean over photon energy.", "The lowest plasmon is taken as the first energy at which ε₁ rises through zero with an ε₂ under 2, or under 5 if that zero is sharp. The strongest peak of energy loss can lie far higher. Over 8 eV ε₁ often grazes zero, so the plasmon can be many eV wide, and another zero could have counted. Its energy hasn't been tested against measurement."], "values": {"unscreened_plasma_energy_of_free_electrons_eV": 3.37, "least_unscreened_plasma_energy_over_polarisations_eV": 3.17, "polarisation_of_plasmon_and_onset": "none, as they are those of the mean ε", "lowest_plasmon_eV": 21.4, "interband_onset_eV": null, "reflectance_percent": {"450 nm": 51, "550 nm": 55, "633 nm": 59, "650 nm": 60}, "permittivity_at_633_nm": {"ε1": -2.6, "ε2": 22}, "interband_ε2": {"0.5 eV": 52, "0.75 eV": 35, "1 eV": 48, "1.25 eV": 50, "1.5 eV": 35, "2 eV": 21, "3 eV": 16, "5 eV": 8.2}, "plasmonic_quality_−ε1/ε2_at_633_nm": 0.12, "colour_CIELAB": {"L*": 79, "a*": 1, "b*": 4, "C*": 4}, "sunlight_absorbed_by_an_opaque_piece_percent": 40, "daylight_through_a_10_nm_film_percent": 23, "width_of_hyperbolic_range_eV": 0.0, "absorption_of_a_small_sphere_in_water_um2_per_um3": {"400 to 700 nm": 14, "700 to 1350 nm": 3.5}, "mean_interband_ε2_from_800_to_2500_nm": 43}, "structure": {"cell": {"a": 3.925, "c": 20.52}, "sites": [["Pt", "2a", 0, 0, 0], ["Pt", "4d", 0, 0.5, 0.25], ["Pt", "8g", 0, 0.5, 0.1054], ["Sn", "2b", 0, 0, 0.5], ["P", "4e", 0, 0, 0.174]], "relaxed_in": "r²SCAN", "starting_structure": "a guess, made by putting other elements into a known structure and scaling its cell"}, "ground_state": {"method": "r²SCAN", "program": "dft", "energy_above_hull_meV_per_atom": 67, "magnetic_order": "none"}, "notes_on_the_results": {"notes": ["The free electrons' plasma energy is 3.37 eV (3.5 across c and 3.2 along c). The mean ε₁ first rises through zero at 0.63 eV, but with an ε₂ of 43 that is too damped to count as a plasmon. The lowest zero that is sharp, or has little loss, is the plasmon at 21.40 eV.", "Up to 8 eV, the mean ε₂ of the transitions between bands has a local peak of 56 at 1.1 eV. It is already over 1 at 0.3 eV, the lowest energy that is looked at, so no onset is given. A clear window, in which it stays under 1 just above the plasmon, is looked for only where the plasmon lies under 5 eV.", "At 633 nm, by axis, ε is 2.0 + 24i across c and −12 + 18i along c. Depending on the polarisation, it reflects 55% across c and 67% along c, a contrast of 12 points.", "The absorption of a small sphere of it in water has no strong, clear peak between 0.5 and 5 eV, but rises to 53 μm² per μm³ by 5 eV. The sphere's plasmon needs ε₁ near −3.5 and a small ε₂.", "From 1.16 eV to 2.90 eV, ε₁ is negative for one polarisation and positive for another, and that is the widest of several such stretches. But to count as hyperbolic it has to be larger in size than ε₂ in both, and no such range is 0.05 eV wide. Within that stretch it comes nearest at 1.27 eV, where ε is 8.6 + 34i across c and −20 + 78i along c.", "The remaining notes are on the crystal's structure and ground state.", "Spin–orbit coupling takes the ground state's density of states at the Fermi level from 0.22 to 0.30 per eV per atom."]}, "run_times": {"this_property": ["r²SCAN single point with independent-particle optics (10 atoms, 512 k-points, 160 bands, k·p interpolation between the k-points): 78 s on 4 vCPUs (AMD EPYC)."]}}